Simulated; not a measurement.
{"material": "amorphous SiO₂/largely crystalline HfO₂ with an oxide layer of 50% Be and 50% Nb, at 10.9×10¹⁴ cations/cm²", "family": "thinner and thicker dipole layers between amorphous silica and largely crystalline hafnia", "design": {"dopant": "Nb", "codopant": "Be", "share": 50, "cations": 12}, "added_cations_1e14_per_cm2": {"Be": 5.44, "Nb": 5.44}, "method": "Learned potentials made this structure. NEP89 quenched the two films, and PET-MAD relaxed them, and then, with every mass set to 25 u, melted the middle of the stack at 5000 K, held it at 3200 K for 4.5 ps, cooled it to 1400 K in 9 ps and then to 100 K, and relaxed it. r²SCAN at 500 eV (PAW, Γ point, dipole correction) then relaxed it for up to 12 steps, towards 0.12 eV/Å. Atoms tagged 0 stayed where the potentials put them, and those tagged 2 moved as one body. The undoped stacks' and crystalline oxides' values were calculated beforehand in the DFT code, with the same PAW files. A threshold shift is the vacuum step of a blank, which is the same stack with a layer of HfO₂, less this stack's. The blank's layer has as many cations as this one. What HSE06 adds to the blank is taken from a blank with eight. No cell was tested for whether bonds still join the silica to the hafnia.", "check_against_measurements": "At this dose the method failed its check. With La, Al and Y, mean shifts from the blank were 0.37 V off, where predicting no shift gives 0.29, though the three came out in the measured order. From the stack with no layer, which wasn't the check's zero, they were 0.20 V off. The measured values were interpolated or scaled from other doses, and the other elements and quantities are unchecked at this one. No measured shift was compared for Be. No measured shift was compared for Nb.", "limits": "There is no silicon channel, gate metal or fixed charge, and the layer was put at the interface by hand. The potentials have no explicit long-range electrostatics. PET-MAD's energies favour large dipoles more than r²SCAN's do, so it probably exaggerates differences between layers. The slab's free faces can set its gap. The melt's height is fixed by an assumed volume for each oxide, which the added thickness mostly repeats.", "note": "This is one small glass. Its step scatters from glass to glass by 0.6 to 1.2 V, depending on the layer, so only the mean of many is a prediction. A state's shares are as the DFT code divides it among the atoms, and another division would give other shares.", "zero_of_the_shifts": "The blank only adds HfO₂ to HfO₂, which should shift nothing, yet its vacuum step lies 0.41 ± 0.05 V from that of the stack with no layer, for an unknown cause. So the zero of these shifts is unsure by about that much, and those from the blank were mostly more negative than the measured ones. This layer's mean shift is negative from the blank and positive from the stack with no layer, so the calculation doesn't show which way it moves a threshold.", "threshold_shift_of_all_cells_V": {"mean": -0.128, "standard_error": 0.07, "cells": 126, "mean_from_the_stack_with_no_layer": 0.292}, "r2SCAN": {"vacuum_step_hafnia_less_silica_eV": -3.43, "slab_gap_eV": 1.586, "highest_filled_state_shares": {"Si": 0.03, "O": 0.94, "Hf": 0.0, "Nb": 0.03, "Be": 0.0}, "lowest_empty_state_shares": {"Si": 0.0, "O": 0.29, "Hf": 0.05, "Nb": 0.65, "Be": 0.0}, "threshold_shift_V": 0.848, "largest_force_left_eV_per_angstrom": 0.049, "dopants": {"Be": {"effective_coordination_number": 2.99, "oxygen_bond_angstrom": 1.567, "share_of_its_oxygens_on_Si": 0.5, "share_of_its_oxygens_on_Hf": 0.33}, "Nb": {"effective_coordination_number": 4.51, "oxygen_bond_angstrom": 1.919, "share_of_its_oxygens_on_Si": 0.43, "share_of_its_oxygens_on_Hf": 0.39}}, "Si_O_Si_bridges": 39, "oxygens_on_one_Si": 18, "O_O_bonds": 0}, "structure_from_the_learned_potentials": {"cell_angstrom": [10.5, 10.5, 30.0], "elements": "Si O O O O O Si O O O O O Si Si O Si O O O Si O O O Si O Si Si Si O O Si Si O Si Si Si O O O Si Si O Si O O Si O O O O O Si O Si O O O O Si O Si O Si O O O O O O O O O O O O O O O Hf Hf O O O O O Hf Hf Hf Hf O O O O O O O Hf O Hf Hf O Hf O Hf Hf O O O O O Hf O O O O O O Hf O O O Hf O O Hf Hf O Hf O O Hf O Hf Hf O Hf O O O O O O Hf Hf O O O Nb O O O Be O Be O O O Nb O O O Be Nb O Be O O O O O O Nb Nb Be O Nb Be", "tags": "110111110011111110000100100001110110001000001000001010101010001011100111111222121221212111212211212222212221112112122112121111122212212211122211111111111111111111111111111111111", "positions_angstrom": [[9.751, 1.126, 11.788], [0.454, 6.416, 12.753], [5.498, 1.942, 7.91], [3.979, 7.901, 12.479], [8.832, 2.277, 12.521], [3.387, 8.043, 10.041], [2.452, 6.837, 9.532], [0.296, 5.902, 16.728], [8.62, 5.064, 6.811], [3.021, 6.167, 8.117], [6.016, 4.128, 18.635], [7.443, 4.033, 11.4], [3.439, 8.989, 11.394], [7.261, 2.818, 12.455], [1.409, 4.027, 12.702], [0.753, 9.971, 15.556], [8.756, 8.257, 10.096], [2.45, 4.68, 5.908], [6.457, 4.384, 8.14], [3.416, 8.642, 6.372], [3.221, 0.674, 7.55], [8.17, 5.698, 9.43], [1.993, 8.897, 7.168], [6.089, 3.212, 7.088], [8.37, 8.749, 17.035], [8.752, 9.887, 7.433], [2.376, 6.126, 6.602], [6.188, 8.374, 7.923], [5.011, 3.895, 6.085], [4.147, 1.66, 10.032], [0.945, 5.283, 11.674], [5.357, 0.961, 10.93], [9.232, 0.253, 6.133], [8.514, 5.185, 10.904], [9.466, 6.163, 13.38], [0.744, 7.982, 7.694], [3.233, 3.182, 7.903], [9.786, 8.64, 7.605], [1.004, 7.494, 9.206], [7.53, 5.58, 7.927], [8.826, 3.444, 6.712], [0.48, 1.343, 7.751], [0.002, 1.269, 6.191], [3.533, 9.895, 5.341], [2.144, 5.715, 10.699], [3.462, 3.5, 6.304], [7.404, 2.807, 6.24], [4.726, 8.61, 7.305], [8.807, 0.345, 8.752], [3.287, 2.171, 5.397], [6.321, 2.063, 20.509], [3.953, 1.818, 8.452], [6.751, 0.52, 10.3], [2.821, 0.724, 5.944], [10.107, 4.734, 10.909], [9.991, 2.781, 5.784], [5.886, 2.015, 12.109], [9.069, 2.975, 8.254], [5.397, 7.991, 13.257], [6.768, 6.92, 7.504], [9.789, 1.638, 8.811], [0.836, 6.633, 6.764], [5.613, 9.769, 15.688], [7.237, 9.408, 7.259], [4.602, 10.142, 11.467], [10.249, 1.73, 10.354], [8.42, 6.232, 12.162], [3.229, 7.18, 5.691], [1.272, 0.677, 5.43], [5.208, 9.306, 14.231], [7.147, 2.901, 14.107], [6.149, 8.553, 9.504], [3.79, 5.458, 21.06], [8.978, 5.499, 20.908], [9.028, 1.918, 20.937], [10.116, 5.452, 24.61], [2.059, 5.458, 24.649], [7.627, 3.71, 22.841], [2.595, 1.828, 19.217], [0.911, 0.203, 24.229], [9.807, 0.181, 15.74], [10.153, 3.702, 22.652], [2.06, 8.952, 24.649], [3.575, 3.787, 19.269], [4.86, 5.464, 24.59], [10.434, 0.233, 20.521], [3.491, 8.957, 23.114], [10.279, 3.714, 20.444], [4.414, 4.185, 17.349], [3.777, 8.975, 20.96], [4.862, 1.963, 24.592], [1.086, 8.912, 20.766], [10.153, 7.204, 22.653], [4.902, 7.209, 22.632], [1.019, 2.046, 20.562], [3.809, 1.91, 20.932], [8.744, 5.46, 23.137], [1.308, 7.235, 18.956], [8.743, 1.96, 23.136], [0.911, 7.205, 24.231], [7.629, 7.212, 22.841], [6.152, 0.212, 24.224], [4.861, 8.961, 24.588], [2.409, 5.509, 19.497], [0.912, 3.704, 24.231], [2.373, 0.204, 22.831], [4.901, 3.707, 22.636], [3.261, 2.315, 17.347], [6.465, 7.23, 18.8], [6.591, 0.145, 18.895], [6.153, 3.711, 24.224], [0.962, 3.945, 18.69], [6.333, 8.93, 20.698], [7.301, 5.462, 24.654], [2.562, 5.254, 17.329], [2.375, 3.707, 22.834], [10.116, 8.96, 24.608], [7.79, 8.984, 19.162], [2.824, 8.655, 17.49], [2.063, 1.953, 24.648], [3.066, 6.935, 15.27], [6.153, 7.212, 24.221], [6.336, 5.473, 20.74], [3.76, 7.141, 19.219], [5.209, 7.202, 20.572], [7.7, 5.464, 19.159], [1.085, 9.499, 14.084], [3.492, 1.956, 23.117], [7.304, 1.963, 24.659], [7.625, 0.213, 22.842], [5.15, 3.765, 20.568], [7.301, 8.963, 24.654], [3.491, 5.459, 23.116], [5.238, 0.206, 20.494], [2.372, 7.207, 22.829], [8.743, 8.962, 23.135], [9.024, 8.935, 20.889], [8.023, 5.769, 17.066], [5.136, 3.316, 15.756], [4.9, 0.21, 22.635], [10.121, 1.954, 24.605], [10.151, 0.2, 22.65], [10.352, 7.201, 20.532], [7.816, 1.82, 19.134], [1.394, 0.091, 19.026], [0.972, 5.439, 20.855], [4.809, 0.706, 15.956], [6.453, 2.032, 15.617], [9.07, 7.043, 14.674], [8.982, 10.262, 11.813], [6.676, 8.305, 12.312], [1.334, 10.242, 12.84], [9.096, 0.217, 18.994], [4.613, 6.513, 15.296], [5.036, 6.034, 16.738], [5.581, 6.707, 14.192], [7.454, 2.259, 17.101], [2.534, 8.981, 19.382], [2.054, 9.73, 11.642], [0.889, 3.423, 15.564], [5.566, 8.664, 16.806], [5.626, 7.292, 17.433], [7.504, 9.181, 10.807], [1.967, 0.356, 16.129], [8.513, 10.036, 16.091], [3.812, 0.115, 19.079], [9.072, 7.162, 18.93], [0.525, 1.296, 12.874], [0.508, 8.415, 16.306], [9.544, 4.565, 13.904], [8.737, 3.69, 19.076], [1.997, 7.191, 16.678], [0.268, 3.149, 13.892], [3.262, 1.064, 16.402], [7.102, 0.038, 15.565], [9.208, 7.036, 16.569], [1.053, 4.454, 17.119]]}, "structure_after_r2SCAN": {"cell_angstrom": [10.5, 10.5, 30.0], "elements": "Si O O O O O Si O O O O O Si Si O Si O O O Si O O O Si O Si Si Si O O Si Si O Si Si Si O O O Si Si O Si O O Si O O O O O Si O Si O O O O Si O Si O Si O O O O O O O O O O O O O O O Hf Hf O O O O O Hf Hf Hf Hf O O O O O O O Hf O Hf Hf O Hf O Hf Hf O O O O O Hf O O O O O O Hf O O O Hf O O Hf Hf O Hf O O Hf O Hf Hf O Hf O O O O O O Hf Hf O O O Nb O O O Be O Be O O O Nb O O O Be Nb O Be O O O O O O Nb Nb Be O Nb Be", "tags": "110111110011111110000100100001110110001000001000001010101010001011100111111222121221212111212211212222212221112112122112121111122212212211122211111111111111111111111111111111111", "positions_angstrom": [[9.737, 1.172, 11.79], [0.382, 6.473, 12.695], [5.498, 1.942, 7.91], [3.961, 7.893, 12.402], [8.834, 2.323, 12.577], [3.364, 8.068, 9.991], [2.443, 6.838, 9.516], [0.147, 6.005, 16.625], [8.62, 5.064, 6.811], [3.021, 6.167, 8.117], [5.851, 4.243, 18.517], [7.439, 3.996, 11.326], [3.43, 9.004, 11.337], [7.246, 2.836, 12.425], [1.341, 4.082, 12.726], [0.577, 10.036, 15.44], [8.777, 8.284, 10.167], [2.45, 4.68, 5.908], [6.457, 4.384, 8.14], [3.416, 8.642, 6.372], [3.221, 0.674, 7.55], [8.182, 5.728, 9.409], [1.993, 8.897, 7.168], [6.089, 3.212, 7.088], [8.199, 8.839, 16.917], [8.752, 9.887, 7.433], [2.376, 6.126, 6.602], [6.188, 8.374, 7.923], [5.011, 3.895, 6.085], [4.151, 1.687, 10.039], [0.913, 5.316, 11.656], [5.356, 0.97, 10.909], [9.232, 0.253, 6.133], [8.495, 5.175, 10.858], [9.392, 6.199, 13.299], [0.744, 7.982, 7.694], [3.233, 3.182, 7.903], [9.786, 8.64, 7.605], [0.988, 7.48, 9.207], [7.53, 5.58, 7.927], [8.826, 3.444, 6.712], [0.48, 1.343, 7.751], [0.002, 1.269, 6.191], [3.533, 9.895, 5.341], [2.137, 5.729, 10.709], [3.462, 3.5, 6.304], [7.404, 2.807, 6.24], [4.726, 8.61, 7.305], [8.807, 0.345, 8.752], [3.287, 2.171, 5.397], [6.181, 2.161, 20.374], [3.953, 1.818, 8.452], [6.759, 0.564, 10.288], [2.821, 0.724, 5.944], [10.087, 4.738, 10.899], [9.991, 2.781, 5.784], [5.883, 1.993, 12.136], [9.069, 2.975, 8.254], [5.352, 8.046, 13.211], [6.768, 6.92, 7.504], [9.789, 1.638, 8.811], [0.836, 6.633, 6.764], [5.441, 9.867, 15.598], [7.237, 9.408, 7.259], [4.613, 10.136, 11.423], [10.223, 1.773, 10.362], [8.332, 6.222, 12.104], [3.229, 7.18, 5.691], [1.272, 0.677, 5.43], [5.056, 9.37, 14.154], [7.085, 3.026, 14.069], [6.173, 8.564, 9.512], [3.657, 5.54, 20.934], [8.848, 5.59, 20.785], [8.897, 1.997, 20.822], [10.006, 5.539, 24.485], [1.949, 5.545, 24.524], [7.517, 3.797, 22.716], [2.454, 1.899, 19.088], [0.801, 0.29, 24.105], [9.637, 0.257, 15.621], [10.043, 3.789, 22.528], [1.95, 9.038, 24.525], [3.424, 3.867, 19.145], [4.751, 5.551, 24.466], [10.294, 0.322, 20.388], [3.381, 9.044, 22.99], [10.138, 3.808, 20.311], [4.255, 4.276, 17.214], [3.65, 9.061, 20.842], [4.752, 2.05, 24.468], [0.958, 8.996, 20.656], [10.043, 7.291, 22.528], [4.792, 7.296, 22.508], [0.879, 2.137, 20.421], [3.68, 1.997, 20.812], [8.634, 5.547, 23.012], [1.159, 7.317, 18.853], [8.634, 2.047, 23.012], [0.801, 7.292, 24.107], [7.519, 7.299, 22.717], [6.042, 0.299, 24.1], [4.751, 9.048, 24.464], [2.253, 5.588, 19.378], [0.803, 3.79, 24.107], [2.263, 0.291, 22.707], [4.791, 3.794, 22.512], [3.085, 2.385, 17.231], [6.312, 7.315, 18.686], [6.448, 0.23, 18.784], [6.044, 3.798, 24.1], [0.79, 4.07, 18.585], [6.2, 9.016, 20.581], [7.191, 5.549, 24.529], [2.404, 5.339, 17.212], [2.266, 3.794, 22.71], [10.006, 9.047, 24.484], [7.647, 9.067, 19.035], [2.671, 8.739, 17.389], [1.953, 2.04, 24.524], [2.906, 7.036, 15.166], [6.044, 7.298, 24.097], [6.21, 5.56, 20.634], [3.609, 7.229, 19.117], [5.078, 7.283, 20.446], [7.552, 5.547, 19.025], [0.905, 9.482, 13.998], [3.382, 2.043, 22.993], [7.194, 2.05, 24.534], [7.515, 0.3, 22.718], [5.006, 3.861, 20.431], [7.191, 9.05, 24.53], [3.382, 5.546, 22.992], [5.107, 0.299, 20.366], [2.263, 7.294, 22.705], [8.633, 9.049, 23.011], [8.898, 9.026, 20.772], [7.865, 5.864, 16.953], [4.952, 3.401, 15.62], [4.79, 0.297, 22.511], [10.011, 2.041, 24.481], [10.042, 0.287, 22.525], [10.21, 7.284, 20.403], [7.672, 1.9, 19.006], [1.248, 0.167, 18.904], [0.842, 5.527, 20.76], [4.627, 0.798, 15.84], [6.285, 2.129, 15.497], [8.967, 7.131, 14.559], [8.945, 10.326, 11.832], [6.682, 8.359, 12.359], [1.276, 10.243, 12.788], [8.955, 0.301, 18.869], [4.456, 6.626, 15.22], [4.852, 6.14, 16.667], [5.501, 6.789, 14.192], [7.249, 2.362, 17.007], [2.394, 9.063, 19.274], [2.063, 9.762, 11.628], [0.77, 3.51, 15.556], [5.395, 8.783, 16.743], [5.462, 7.398, 17.333], [7.497, 9.206, 10.815], [1.802, 0.425, 15.992], [8.337, 10.113, 15.963], [3.672, 0.192, 18.963], [8.92, 7.259, 18.824], [0.523, 1.332, 12.856], [0.332, 8.51, 16.253], [9.481, 4.635, 13.877], [8.577, 3.773, 18.969], [1.83, 7.28, 16.566], [0.179, 3.189, 13.869], [3.09, 1.149, 16.261], [6.93, 0.139, 15.472], [9.054, 7.128, 16.439], [0.898, 4.53, 16.977]]}, "run_times": ["melt and quench of 2 cells with the learned potential PET-MAD, 64 runs (177 atoms): 2,100 to 5,420 s each on 4 vCPUs (AMD EPYC, Intel Xeon).", "r²SCAN relaxation, 127 runs (177 atoms): 115 to 738 s each on 16 vCPUs (AMD EPYC, Intel Xeon).", "HSE06 single point, 4 runs (177 atoms): 435 to 541 s each on 16 vCPUs (AMD EPYC)."]}